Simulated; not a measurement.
{"material": "amorphous Si₀.₆Al₀.₄N₁.₂ on Ga₂AsSb", "family": "amorphous insulators on silicon, germanium and other cubic channels", "design": {"channel": "Ga2AsSb", "host": "Si", "guest": "Al", "share": 0.4, "nitrogen": 1}, "what": "one periodic stack of amorphous Si₀.₆Al₀.₄N₁.₂ and Ga₂AsSb(001), with two interfaces", "formula": "Al36Ga48As20N116Sb20Si54", "method": "A stack is periodic, with two abrupt interfaces on Ga₂AsSb(001), and has no native oxide, interlayer, hydrogen or fixed charge. Both of the channel's faces end in Ga. The insulator has just enough extra anions to take the electrons of the faces' cut bonds. The channel is an unstrained, ordered cell of eight atoms, and not a random alloy. The insulator was melted and quenched between the faces by the learned potential PET-MAD, with every mass set to 25 u, under restraints that keep the channel whole, its back bonds free of anions, the anions apart and the film unpolarised. Then r²SCAN relaxed it for up to about eight steps at one k-point, with the channel's inner planes held, and lined up the two sides by the potentials at their atoms. The insulator's edges are medians over 6 cells of the glass alone, which PET-MAD quenched and r²SCAN relaxed. They are from PBE0 with 1/ε∞ of exact exchange, in one snapshot of PET-MAD's zero-point and 300 K vibrations. The channel's edges are HSE06's at r²SCAN's lattice, with the valence edge raised as spin–orbit coupling raises r²SCAN's. The code is our DFT code, but for the channel's lattice and spin–orbit shift and the glass's ε∞, which are VASP's.", "check_against_measurements": {"summary": "This method failed its check, against internal photoemission from one group on 12 channels and photoemission from seven groups on silicon. Between channels, a change in the insulator's conduction edge over the channel's valence edge was 0.68 eV off (root mean square), where 0.5 was allowed and predicting no change gives 0.70. A change of insulator was 0.69 eV off for electrons, against 0.64, and 0.87 for holes, against 0.92. Without silica, both were about twice as far off as predicting no change. Against internal photoemission, the conduction edges of insulators other than silica lay 0.5 eV too low on silicon, on average, and 0.5 eV too high on germanium. Barriers for holes were 0.7 eV too high on average, and Al₂O₃'s and HfO₂'s on silicon 0.9 to 2.3 eV too high. Nine of the alloy channels weren't compared, SiGe among them. The channel's gap, which the barrier for electrons subtracts, is unchecked, as are the density, the permittivity and the bonds.", "properties": {}}, "caveats": ["The potential feels no long-range field, and it sets where the ions near the interface end up, and so the interface's dipole. Melting eight pairs again in r²SCAN moved their mean barriers by up to 0.7 eV, and the standard errors leave that out.", "A stack has a gap if r²SCAN gives it over 0.3 eV at its one k-point. The others are averaged in, and the mean is unsound if they are the majority.", "By our own rule, a cell is partly crystallised if its cations' strongest Bragg peak is over half a perfect crystal's. Glassy ones have 0.15 to 0.4 of it, and some lie between.", "The hybrid's gaps of these glasses can miss those of real films by about 2 eV either way. Silica's is 9.9 eV against a measured 8.9 (Afanas'ev and Stesmans, 2000)."], "this_stack": {"electron_barrier_ev": 2.253, "hole_barrier_ev": 1.673, "r2scan_gap_at_one_k_point_ev": 0.068}, "mean_of_all_stacks": {"electron_barrier_ev": 2.107, "hole_barrier_ev": 1.814, "percent_with_a_gap": 70.0}, "partly_crystallised": false, "strongest_bragg_peak_of_the_cations": 0.209, "mean_atom_of_the_channel_faces": {"bonds_to_insulator_anions": 1.625, "bonds_to_insulator_cations": 0.312, "bonds_along_the_face": 0.25, "share_with_under_four_bonds": 0.125}, "largest_force_left_ev_angstrom": 0.043, "quench_ps": 13.8, "structure_from_learned_potential": {"lattice_angstrom": [[11.814, 0.0, 0.0], [0.0, 11.814, 0.0], [0.0, 0.0, 33.849]], "sites_fractional": [["Ga", 0.9907, 0.968, 0.4205], ["Ga", 0.2636, 0.2898, 0.4391], ["Ga", 0.0096, 0.5041, 0.4276], ["Ga", 0.301, 0.7951, 0.4382], ["Ga", 0.4516, 0.9462, 0.4481], ["Ga", 0.776, 0.3101, 0.4376], ["Ga", 0.4848, 0.456, 0.448], ["Ga", 0.7934, 0.801, 0.4439], ["As", 0.1407, 0.3874, 0.3888], ["Sb", 0.3739, 0.1223, 0.3998], ["As", 0.1432, 0.8687, 0.3886], ["Sb", 0.3875, 0.6187, 0.4], ["As", 0.626, 0.3818, 0.3922], ["Sb", 0.8783, 0.1409, 0.393], ["As", 0.6289, 0.884, 0.4001], ["Sb", 0.8721, 0.6422, 0.3921], ["Ga", 0.0166, 0.2541, 0.3488], ["Ga", 0.2473, 0.0094, 0.3493], ["Ga", 0.0143, 0.7508, 0.3479], ["Ga", 0.254, 0.5137, 0.3487], ["Ga", 0.5108, 0.2459, 0.3524], ["Ga", 0.7393, 0.0057, 0.3522], ["Ga", 0.5196, 0.7508, 0.3544], ["Ga", 0.7399, 0.5069, 0.3496], ["As", 0.125, 0.125, 0.3054], ["Sb", 0.375, 0.375, 0.3054], ["As", 0.125, 0.625, 0.3054], ["Sb", 0.375, 0.875, 0.3054], ["As", 0.625, 0.125, 0.3054], ["Sb", 0.875, 0.375, 0.3054], ["As", 0.625, 0.625, 0.3054], ["Sb", 0.875, 0.875, 0.3054], ["Ga", 0.0087, 0.0, 0.2618], ["Ga", 0.2413, 0.25, 0.2618], ["Ga", 0.0087, 0.5, 0.2618], ["Ga", 0.2413, 0.75, 0.2618], ["Ga", 0.5087, 0.0, 0.2618], ["Ga", 0.7413, 0.25, 0.2618], ["Ga", 0.5087, 0.5, 0.2618], ["Ga", 0.7413, 0.75, 0.2618], ["As", 0.125, 0.375, 0.2181], ["Sb", 0.375, 0.125, 0.2181], ["As", 0.125, 0.875, 0.2181], ["Sb", 0.375, 0.625, 0.2181], ["As", 0.625, 0.375, 0.2181], ["Sb", 0.875, 0.125, 0.2181], ["As", 0.625, 0.875, 0.2181], ["Sb", 0.875, 0.625, 0.2181], ["Ga", 0.0087, 0.25, 0.1745], ["Ga", 0.2413, 0.0, 0.1745], ["Ga", 0.0087, 0.75, 0.1745], ["Ga", 0.2413, 0.5, 0.1745], ["Ga", 0.5087, 0.25, 0.1745], ["Ga", 0.7413, 0.0, 0.1745], ["Ga", 0.5087, 0.75, 0.1745], ["Ga", 0.7413, 0.5, 0.1745], ["As", 0.125, 0.125, 0.1309], ["Sb", 0.375, 0.375, 0.1309], ["As", 0.125, 0.625, 0.1309], ["Sb", 0.375, 0.875, 0.1309], ["As", 0.625, 0.125, 0.1309], ["Sb", 0.875, 0.375, 0.1309], ["As", 0.625, 0.625, 0.1309], ["Sb", 0.875, 0.875, 0.1309], ["Ga", 0.0047, 0.0007, 0.0857], ["Ga", 0.2364, 0.2538, 0.0865], ["Ga", 0.0008, 0.5142, 0.0866], ["Ga", 0.2495, 0.7443, 0.0863], ["Ga", 0.4961, 0.013, 0.0875], ["Ga", 0.7469, 0.2448, 0.0878], ["Ga", 0.5088, 0.5036, 0.0862], ["Ga", 0.7367, 0.7544, 0.0844], ["As", 0.1364, 0.4048, 0.0471], ["Sb", 0.3529, 0.1225, 0.0399], ["As", 0.1177, 0.8591, 0.0475], ["Sb", 0.4002, 0.6429, 0.0396], ["As", 0.6247, 0.3677, 0.047], ["Sb", 0.8984, 0.15, 0.0421], ["As", 0.6234, 0.9042, 0.0455], ["Sb", 0.8728, 0.6375, 0.0354], ["Ga", 0.0104, 0.3271, 0.9984], ["Ga", 0.2265, 0.963, 0.9984], ["Ga", 0.1032, 0.6971, 0.995], ["Ga", 0.2451, 0.537, 0.9996], ["Ga", 0.509, 0.2418, 0.0036], ["Ga", 0.7441, 0.038, 0.0044], ["Ga", 0.4791, 0.8351, 0.9984], ["Ga", 0.7784, 0.4512, 0.0069], ["N", 0.645, 0.7243, 0.8741], ["N", 0.034, 0.091, 0.8314], ["Si", 0.7411, 0.2742, 0.8625], ["N", 0.7751, 0.8709, 0.6167], ["N", 0.0424, 0.5857, 0.4765], ["Si", 0.2602, 0.9934, 0.6678], ["Al", 0.9277, 0.1989, 0.8375], ["Si", 0.2358, 0.1702, 0.725], ["Al", 0.9887, 0.0256, 0.6307], ["Si", 0.4802, 0.9576, 0.8091], ["Si", 0.1407, 0.1399, 0.8016], ["Al", 0.6126, 0.7218, 0.8166], ["N", 0.2073, 0.2567, 0.8197], ["N", 0.241, 0.8504, 0.6593], ["Si", 0.5292, 0.7668, 0.6775], ["Al", 0.6008, 0.3255, 0.5033], ["N", 0.7065, 0.3695, 0.8248], ["N", 0.9195, 0.0405, 0.6831], ["N", 0.3891, 0.0453, 0.6556], ["Al", 0.2444, 0.9343, 0.8417], ["Si", 0.2629, 0.7438, 0.8759], ["Si", 0.4492, 0.1864, 0.7813], ["Si", 0.9048, 0.1889, 0.6822], ["N", 0.4317, 0.2185, 0.833], ["Al", 0.5141, 0.9802, 0.6329], ["Al", 0.7858, 0.6068, 0.5787], ["N", 0.1675, 0.3198, 0.6131], ["N", 0.723, 0.0821, 0.5499], ["Si", 0.917, 0.8409, 0.8621], ["N", 0.0348, 0.8451, 0.8317], ["N", 0.9335, 0.2987, 0.7149], ["Al", 0.5817, 0.0219, 0.938], ["N", 0.9192, 0.495, 0.8204], ["N", 0.3939, 0.2533, 0.6123], ["Si", 0.8973, 0.3937, 0.5621], ["Si", 0.324, 0.3128, 0.8465], ["Al", 0.0214, 0.5372, 0.781], ["N", 0.7223, 0.7725, 0.7767], ["Si", 0.6325, 0.3655, 0.7773], ["Al", 0.0031, 0.604, 0.6091], ["N", 0.3023, 0.8212, 0.7425], ["N", 0.2728, 0.4706, 0.952], ["N", 0.0175, 0.5009, 0.903], ["N", 0.9157, 0.9525, 0.772], ["Al", 0.9343, 0.4966, 0.4988], ["Si", 0.7935, 0.9618, 0.5749], ["Si", 0.4045, 0.5283, 0.6574], ["N", 0.5329, 0.875, 0.9441], ["N", 0.534, 0.8257, 0.6321], ["N", 0.2716, 0.9241, 0.5534], ["N", 0.4885, 0.8173, 0.8032], ["N", 0.5413, 0.4951, 0.6684], ["N", 0.2968, 0.3457, 0.8933], ["N", 0.3396, 0.2568, 0.7521], ["N", 0.313, 0.1375, 0.5203], ["Al", 0.4993, 0.6321, 0.8799], ["Si", 0.4441, 0.5187, 0.796], ["N", 0.5048, 0.2661, 0.5399], ["N", 0.7271, 0.7094, 0.4835], ["N", 0.8372, 0.9343, 0.9748], ["Al", 0.6874, 0.5645, 0.5095], ["Al", 0.6271, 0.4514, 0.8793], ["N", 0.7572, 0.3969, 0.7547], ["Si", 0.0749, 0.6983, 0.7364], ["Si", 0.1938, 0.9187, 0.745], ["N", 0.7187, 0.9812, 0.9083], ["N", 0.1539, 0.6573, 0.6099], ["Si", 0.289, 0.7492, 0.6967], ["Al", 0.994, 0.279, 0.4844], ["Si", 0.8564, 0.9997, 0.9304], ["N", 0.7084, 0.2426, 0.4811], ["Si", 0.1314, 0.6626, 0.5055], ["Al", 0.7719, 0.9742, 0.6607], ["Si", 0.0226, 0.2976, 0.7535], ["Si", 0.1822, 0.8689, 0.5161], ["Al", 0.9318, 0.9199, 0.7196], ["Si", 0.8012, 0.3627, 0.7079], ["Si", 0.392, 0.4146, 0.9275], ["Si", 0.2437, 0.3525, 0.7817], ["N", 0.12, 0.9975, 0.9572], ["Al", 0.4932, 0.5806, 0.7227], ["Si", 0.7705, 0.6577, 0.894], ["N", 0.5595, 0.852, 0.7163], ["N", 0.1271, 0.4133, 0.7572], ["N", 0.0735, 0.8462, 0.728], ["N", 0.8221, 0.2749, 0.5632], ["Si", 0.6308, 0.1914, 0.6649], ["Si", 0.3745, 0.2726, 0.5166], ["N", 0.0858, 0.7757, 0.5353], ["Al", 0.6704, 0.1191, 0.7947], ["N", 0.8182, 0.5, 0.5364], ["N", 0.1522, 0.2818, 0.4833], ["N", 0.9426, 0.1365, 0.4989], ["N", 0.8424, 0.071, 0.6108], ["Si", 0.758, 0.1736, 0.5897], ["Al", 0.6474, 0.7714, 0.6009], ["Si", 0.6828, 0.7661, 0.5249], ["N", 0.539, 0.5752, 0.8291], ["N", 0.6197, 0.1382, 0.9731], ["N", 0.2534, 0.2224, 0.6785], ["N", 0.3817, 0.9953, 0.8459], ["N", 0.0725, 0.284, 0.946], ["N", 0.9023, 0.9113, 0.4617], ["Si", 0.0214, 0.9659, 0.8043], ["Al", 0.577, 0.0011, 0.7276], ["Al", 0.1688, 0.1306, 0.5034], ["N", 0.3919, 0.334, 0.47], ["N", 0.04, 0.7495, 0.9436], ["N", 0.3358, 0.4272, 0.8116], ["N", 0.5031, 0.2398, 0.6853], ["N", 0.723, 0.6434, 0.6293], ["N", 0.9114, 0.6921, 0.5773], ["N", 0.3318, 0.8622, 0.9791], ["N", 0.8685, 0.3666, 0.9759], ["Si", 0.9032, 0.4669, 0.8712], ["N", 0.1098, 0.9876, 0.4973], ["Al", 0.939, 0.5529, 0.6869], ["N", 0.1879, 0.5479, 0.5366], ["N", 0.7606, 0.2404, 0.6818], ["Si", 0.7206, 0.0113, 0.8589], ["N", 0.6511, 0.6586, 0.555], ["N", 0.2679, 0.7823, 0.8242], ["Si", 0.7837, 0.9044, 0.7857], ["Si", 0.3689, 0.7573, 0.7829], ["N", 0.4953, 0.4955, 0.9046], ["Al", 0.1915, 0.9211, 0.6006], ["N", 0.3363, 0.4595, 0.6954], ["N", 0.8822, 0.3155, 0.8758], ["Al", 0.592, 0.0062, 0.537], ["Si", 0.3892, 0.1911, 0.6588], ["N", 0.801, 0.84, 0.6978], ["Al", 0.1058, 0.753, 0.6507], ["Si", 0.6887, 0.7822, 0.7269], ["N", 0.6999, 0.0029, 0.763], ["Al", 0.054, 0.13, 0.9455], ["N", 0.7717, 0.5166, 0.8876], ["N", 0.763, 0.7212, 0.9395], ["Si", 0.0403, 0.3739, 0.634], ["N", 0.4772, 0.9762, 0.5024], ["N", 0.2315, 0.0284, 0.7156], ["N", 0.1406, 0.669, 0.8694], ["Si", 0.1257, 0.7317, 0.8233], ["N", 0.0632, 0.462, 0.6711], ["N", 0.014, 0.3802, 0.5293], ["N", 0.5209, 0.445, 0.7577], ["N", 0.4732, 0.3168, 0.9555], ["N", 0.9661, 0.6032, 0.736], ["Si", 0.9805, 0.8125, 0.5673], ["Si", 0.235, 0.576, 0.5842], ["Al", 0.1624, 0.3985, 0.921], ["Si", 0.6752, 0.5587, 0.6676], ["N", 0.1143, 0.1849, 0.7532], ["N", 0.6505, 0.2987, 0.8987], ["N", 0.2309, 0.7592, 0.4858], ["N", 0.934, 0.2859, 0.7933], ["N", 0.7733, 0.1432, 0.8414], ["Al", 0.6591, 0.8201, 0.9188], ["N", 0.1715, 0.9881, 0.7918], ["N", 0.5852, 0.2316, 0.7722], ["Al", 0.1823, 0.4945, 0.703], ["N", 0.3851, 0.7232, 0.8975], ["N", 0.2825, 0.3508, 0.5464], ["Si", 0.1602, 0.3976, 0.5245], ["Si", 0.0902, 0.8907, 0.9243], ["N", 0.905, 0.7017, 0.8761], ["N", 0.6305, 0.2087, 0.613], ["Al", 0.3784, 0.8502, 0.9282], ["Si", 0.3791, 0.0177, 0.5383], ["N", 0.1768, 0.6583, 0.7004], ["N", 0.4083, 0.6762, 0.6804], ["N", 0.5884, 0.0323, 0.8366], ["N", 0.6291, 0.6627, 0.7027], ["Si", 0.1516, 0.1995, 0.6414], ["Si", 0.8368, 0.395, 0.7975], ["Al", 0.8791, 0.7877, 0.9644], ["Si", 0.5071, 0.1997, 0.5845], ["N", 0.3362, 0.4992, 0.6095], ["Si", 0.4676, 0.1019, 0.8611], ["N", 0.9656, 0.6807, 0.6562], ["N", 0.9563, 0.9214, 0.9027], ["N", 0.4963, 0.1184, 0.9086], ["Si", 0.3005, 0.3547, 0.5965], ["N", 0.5895, 0.4709, 0.4882], ["Si", 0.9588, 0.9887, 0.5011], ["N", 0.9108, 0.3909, 0.4563], ["N", 0.1182, 0.6569, 0.7834], ["N", 0.7936, 0.4834, 0.6812], ["N", 0.0423, 0.8774, 0.6102], ["N", 0.6684, 0.8789, 0.5523], ["Si", 0.0267, 0.6465, 0.9001], ["Al", 0.8326, 0.7538, 0.6481], ["N", 0.1611, 0.0551, 0.6324], ["Al", 0.442, 0.3565, 0.7157], ["N", 0.9526, 0.4518, 0.6036], ["N", 0.8023, 0.9067, 0.8383], ["Al", 0.9073, 0.2877, 0.9307], ["N", 0.2156, 0.8767, 0.8955], ["N", 0.629, 0.0445, 0.6717], ["N", 0.4612, 0.0458, 0.7687], ["N", 0.4006, 0.6261, 0.7662], ["N", 0.9086, 0.926, 0.5451], ["Al", 0.8012, 0.1813, 0.5169], ["N", 0.9052, 0.1324, 0.9318], ["N", 0.007, 0.2267, 0.6461], ["N", 0.4844, 0.0504, 0.5772], ["Si", 0.5647, 0.231, 0.931]]}, "structure_after_r2scan": {"lattice_angstrom": [[11.814, 0.0, 0.0], [0.0, 11.814, 0.0], [0.0, 0.0, 33.849]], "sites_fractional": [["Ga", 0.9897, 0.9547, 0.4222], ["Ga", 0.253, 0.2768, 0.4393], ["Ga", 0.0023, 0.488, 0.4285], ["Ga", 0.2936, 0.7794, 0.4385], ["Ga", 0.4445, 0.9302, 0.4489], ["Ga", 0.7689, 0.2954, 0.4382], ["Ga", 0.4743, 0.4387, 0.4501], ["Ga", 0.7893, 0.7834, 0.4448], ["As", 0.1369, 0.3798, 0.3884], ["Sb", 0.37, 0.1132, 0.3996], ["As", 0.1419, 0.8605, 0.3884], ["Sb", 0.3915, 0.6069, 0.4004], ["As", 0.624, 0.3729, 0.3916], ["Sb", 0.8785, 0.1307, 0.3933], ["As", 0.6259, 0.8765, 0.4], ["Sb", 0.8705, 0.6328, 0.3918], ["Ga", 0.0127, 0.2494, 0.349], ["Ga", 0.2425, 0.0047, 0.3492], ["Ga", 0.0102, 0.7463, 0.3481], ["Ga", 0.2514, 0.5107, 0.3495], ["Ga", 0.5062, 0.2408, 0.3524], ["Ga", 0.7359, 0.0011, 0.3526], ["Ga", 0.5175, 0.7477, 0.3544], ["Ga", 0.7355, 0.5024, 0.3498], ["As", 0.125, 0.125, 0.3054], ["Sb", 0.375, 0.375, 0.3054], ["As", 0.125, 0.625, 0.3054], ["Sb", 0.375, 0.875, 0.3054], ["As", 0.625, 0.125, 0.3054], ["Sb", 0.875, 0.375, 0.3054], ["As", 0.625, 0.625, 0.3054], ["Sb", 0.875, 0.875, 0.3054], ["Ga", 0.0087, 0.0, 0.2618], ["Ga", 0.2413, 0.25, 0.2618], ["Ga", 0.0087, 0.5, 0.2618], ["Ga", 0.2413, 0.75, 0.2618], ["Ga", 0.5087, 0.0, 0.2618], ["Ga", 0.7413, 0.25, 0.2618], ["Ga", 0.5087, 0.5, 0.2618], ["Ga", 0.7413, 0.75, 0.2618], ["As", 0.125, 0.375, 0.2181], ["Sb", 0.375, 0.125, 0.2181], ["As", 0.125, 0.875, 0.2181], ["Sb", 0.375, 0.625, 0.2181], ["As", 0.625, 0.375, 0.2181], ["Sb", 0.875, 0.125, 0.2181], ["As", 0.625, 0.875, 0.2181], ["Sb", 0.875, 0.625, 0.2181], ["Ga", 0.0087, 0.25, 0.1745], ["Ga", 0.2413, 0.0, 0.1745], ["Ga", 0.0087, 0.75, 0.1745], ["Ga", 0.2413, 0.5, 0.1745], ["Ga", 0.5087, 0.25, 0.1745], ["Ga", 0.7413, 0.0, 0.1745], ["Ga", 0.5087, 0.75, 0.1745], ["Ga", 0.7413, 0.5, 0.1745], ["As", 0.125, 0.125, 0.1309], ["Sb", 0.375, 0.375, 0.1309], ["As", 0.125, 0.625, 0.1309], ["Sb", 0.375, 0.875, 0.1309], ["As", 0.625, 0.125, 0.1309], ["Sb", 0.875, 0.375, 0.1309], ["As", 0.625, 0.625, 0.1309], ["Sb", 0.875, 0.875, 0.1309], ["Ga", 0.006, 0.9999, 0.0864], ["Ga", 0.2355, 0.2526, 0.0862], ["Ga", 0.0004, 0.5123, 0.0864], ["Ga", 0.2494, 0.743, 0.086], ["Ga", 0.4943, 0.0132, 0.0872], ["Ga", 0.7462, 0.2442, 0.0873], ["Ga", 0.5096, 0.5017, 0.086], ["Ga", 0.7347, 0.7542, 0.0843], ["As", 0.1293, 0.397, 0.046], ["Sb", 0.3441, 0.1141, 0.0392], ["As", 0.1096, 0.8512, 0.0479], ["Sb", 0.3942, 0.6334, 0.0383], ["As", 0.618, 0.3606, 0.0457], ["Sb", 0.8928, 0.1403, 0.0406], ["As", 0.6153, 0.8972, 0.0451], ["Sb", 0.8663, 0.6303, 0.0351], ["Ga", 0.0008, 0.3157, 0.9978], ["Ga", 0.2152, 0.9515, 0.9972], ["Ga", 0.0908, 0.6862, 0.9956], ["Ga", 0.2358, 0.5264, 0.9987], ["Ga", 0.5024, 0.23, 0.0029], ["Ga", 0.7345, 0.0274, 0.0031], ["Ga", 0.4685, 0.8215, 0.9985], ["Ga", 0.7701, 0.4442, 0.0055], ["N", 0.631, 0.7062, 0.874], ["N", 0.0184, 0.0718, 0.8304], ["Si", 0.727, 0.2562, 0.8619], ["N", 0.7651, 0.8482, 0.6164], ["N", 0.0324, 0.5685, 0.477], ["Si", 0.2478, 0.9714, 0.6675], ["Al", 0.9137, 0.181, 0.837], ["Si", 0.2228, 0.1483, 0.7245], ["Al", 0.9779, 0.9993, 0.6306], ["Si", 0.4665, 0.9371, 0.809], ["Si", 0.126, 0.1195, 0.801], ["Al", 0.5996, 0.7014, 0.8165], ["N", 0.1944, 0.2356, 0.8193], ["N", 0.2294, 0.8279, 0.6587], ["Si", 0.5164, 0.7432, 0.6772], ["Al", 0.597, 0.3035, 0.5042], ["N", 0.6932, 0.3511, 0.8237], ["N", 0.907, 0.0176, 0.6827], ["N", 0.3763, 0.0228, 0.6551], ["Al", 0.2303, 0.9157, 0.8415], ["Si", 0.2487, 0.7266, 0.8761], ["Si", 0.436, 0.1648, 0.781], ["Si", 0.8929, 0.1664, 0.6817], ["N", 0.4182, 0.1985, 0.8326], ["Al", 0.5014, 0.9568, 0.6331], ["Al", 0.7748, 0.5835, 0.5787], ["N", 0.1561, 0.2963, 0.6126], ["N", 0.7136, 0.0603, 0.5493], ["Si", 0.9031, 0.8224, 0.8621], ["N", 0.0202, 0.8251, 0.8315], ["N", 0.9208, 0.276, 0.7145], ["Al", 0.5691, 0.0062, 0.9381], ["N", 0.9042, 0.4774, 0.8194], ["N", 0.3827, 0.2302, 0.6118], ["Si", 0.8872, 0.3718, 0.562], ["Si", 0.3105, 0.2926, 0.8461], ["Al", 0.0091, 0.517, 0.7808], ["N", 0.7086, 0.7507, 0.7765], ["Si", 0.6196, 0.344, 0.7765], ["Al", 0.9909, 0.5825, 0.6078], ["N", 0.2883, 0.7994, 0.7425], ["N", 0.2592, 0.4562, 0.9511], ["N", 0.0034, 0.483, 0.9021], ["N", 0.9021, 0.9301, 0.7714], ["Al", 0.9257, 0.4783, 0.4997], ["Si", 0.7839, 0.9396, 0.5747], ["Si", 0.3922, 0.5054, 0.6574], ["N", 0.5201, 0.8594, 0.9439], ["N", 0.5219, 0.8023, 0.6317], ["N", 0.2611, 0.905, 0.5538], ["N", 0.4753, 0.7966, 0.8033], ["N", 0.5293, 0.4731, 0.6674], ["N", 0.2835, 0.3301, 0.8927], ["N", 0.3263, 0.2352, 0.7516], ["N", 0.3027, 0.1177, 0.5192], ["Al", 0.4859, 0.6163, 0.8805], ["Si", 0.4322, 0.4973, 0.7962], ["N", 0.4964, 0.2448, 0.5394], ["N", 0.7162, 0.6913, 0.4828], ["N", 0.8253, 0.9195, 0.9744], ["Al", 0.6806, 0.5445, 0.5092], ["Al", 0.612, 0.4359, 0.8757], ["N", 0.7437, 0.3743, 0.7537], ["Si", 0.0621, 0.6769, 0.7361], ["Si", 0.1794, 0.8968, 0.7446], ["N", 0.7051, 0.964, 0.9081], ["N", 0.1415, 0.6347, 0.6094], ["Si", 0.2767, 0.7278, 0.6967], ["Al", 0.9845, 0.2617, 0.4843], ["Si", 0.8434, 0.9839, 0.9298], ["N", 0.7021, 0.2204, 0.4803], ["Si", 0.1239, 0.6433, 0.5059], ["Al", 0.7599, 0.9522, 0.6601], ["Si", 0.0102, 0.2774, 0.753], ["Si", 0.1739, 0.8491, 0.5161], ["Al", 0.9183, 0.8969, 0.7193], ["Si", 0.7892, 0.34, 0.7071], ["Si", 0.3777, 0.3988, 0.9269], ["Si", 0.2309, 0.3311, 0.7812], ["N", 0.1052, 0.982, 0.9567], ["Al", 0.48, 0.5589, 0.7226], ["Si", 0.7564, 0.6399, 0.8942], ["N", 0.547, 0.8296, 0.7157], ["N", 0.115, 0.3929, 0.7567], ["N", 0.0599, 0.8243, 0.7271], ["N", 0.8122, 0.2527, 0.563], ["Si", 0.6185, 0.1686, 0.6646], ["Si", 0.3654, 0.2527, 0.5167], ["N", 0.078, 0.7559, 0.5352], ["Al", 0.6572, 0.0985, 0.7947], ["N", 0.8071, 0.4769, 0.5364], ["N", 0.1424, 0.2642, 0.4827], ["N", 0.9377, 0.1174, 0.4996], ["N", 0.8316, 0.0478, 0.6106], ["Si", 0.7479, 0.1511, 0.5896], ["Al", 0.637, 0.7498, 0.6008], ["Si", 0.6733, 0.7449, 0.5249], ["N", 0.5281, 0.5513, 0.8301], ["N", 0.6091, 0.126, 0.9719], ["N", 0.2411, 0.1996, 0.6779], ["N", 0.3677, 0.9762, 0.8454], ["N", 0.0593, 0.2683, 0.9452], ["N", 0.8955, 0.8956, 0.4611], ["Si", 0.0074, 0.9451, 0.8041], ["Al", 0.5639, 0.9781, 0.7275], ["Al", 0.1573, 0.1111, 0.5026], ["N", 0.3801, 0.3187, 0.4703], ["N", 0.0263, 0.7339, 0.9434], ["N", 0.3228, 0.4059, 0.811], ["N", 0.4908, 0.2178, 0.685], ["N", 0.7113, 0.6218, 0.6288], ["N", 0.9016, 0.6672, 0.5741], ["N", 0.3206, 0.8502, 0.9792], ["N", 0.8602, 0.3584, 0.9746], ["Si", 0.8885, 0.45, 0.8703], ["N", 0.1017, 0.9665, 0.4961], ["Al", 0.9276, 0.5293, 0.686], ["N", 0.1791, 0.5271, 0.536], ["N", 0.7486, 0.2174, 0.6813], ["Si", 0.7072, 0.9924, 0.8587], ["N", 0.6414, 0.6364, 0.5544], ["N", 0.2537, 0.7634, 0.8242], ["Si", 0.7704, 0.8827, 0.7857], ["Si", 0.355, 0.737, 0.7832], ["N", 0.4826, 0.478, 0.9045], ["Al", 0.1803, 0.8951, 0.6012], ["N", 0.3239, 0.4378, 0.6956], ["N", 0.8679, 0.2982, 0.8751], ["Al", 0.5817, 0.9844, 0.5377], ["Si", 0.3768, 0.1684, 0.6584], ["N", 0.7879, 0.8175, 0.6975], ["Al", 0.0936, 0.7278, 0.6511], ["Si", 0.6757, 0.7598, 0.7265], ["N", 0.6865, 0.9818, 0.7631], ["Al", 0.0388, 0.1146, 0.9463], ["N", 0.7567, 0.4994, 0.8865], ["N", 0.7492, 0.7045, 0.9396], ["Si", 0.0302, 0.3521, 0.634], ["N", 0.4673, 0.9564, 0.5028], ["N", 0.2173, 0.0066, 0.7151], ["N", 0.127, 0.6509, 0.8698], ["Si", 0.1116, 0.7121, 0.8234], ["N", 0.0525, 0.4387, 0.6714], ["N", 0.0044, 0.3606, 0.5292], ["N", 0.5077, 0.4236, 0.7573], ["N", 0.46, 0.3017, 0.9546], ["N", 0.9548, 0.58, 0.7351], ["Si", 0.9707, 0.7894, 0.5669], ["Si", 0.2253, 0.5548, 0.5842], ["Al", 0.1484, 0.3834, 0.9205], ["Si", 0.6632, 0.5362, 0.6671], ["N", 0.1014, 0.1642, 0.7526], ["N", 0.6324, 0.2825, 0.8964], ["N", 0.2226, 0.7402, 0.4854], ["N", 0.9213, 0.2677, 0.7927], ["N", 0.7591, 0.1247, 0.8408], ["Al", 0.6455, 0.8032, 0.9185], ["N", 0.157, 0.9669, 0.7913], ["N", 0.5719, 0.2105, 0.7725], ["Al", 0.1698, 0.4729, 0.7035], ["N", 0.3713, 0.7063, 0.8976], ["N", 0.2727, 0.3295, 0.5464], ["Si", 0.1512, 0.3777, 0.5244], ["Si", 0.0762, 0.8745, 0.9241], ["N", 0.8911, 0.6836, 0.8764], ["N", 0.6198, 0.1868, 0.6126], ["Al", 0.3649, 0.8342, 0.9281], ["Si", 0.3681, 0.9987, 0.5385], ["N", 0.164, 0.6371, 0.7], ["N", 0.3954, 0.6537, 0.6804], ["N", 0.5745, 0.012, 0.8365], ["N", 0.6166, 0.6401, 0.7022], ["Si", 0.1388, 0.1764, 0.6409], ["Si", 0.823, 0.376, 0.7966], ["Al", 0.8661, 0.7723, 0.964], ["Si", 0.4969, 0.1784, 0.5843], ["N", 0.3249, 0.4765, 0.6097], ["Si", 0.4535, 0.0825, 0.8609], ["N", 0.9521, 0.6572, 0.655], ["N", 0.9426, 0.9055, 0.9021], ["N", 0.4823, 0.1008, 0.9084], ["Si", 0.2895, 0.3325, 0.5966], ["N", 0.5859, 0.448, 0.4877], ["Si", 0.9514, 0.9686, 0.5018], ["N", 0.9035, 0.3759, 0.4561], ["N", 0.1044, 0.6375, 0.7834], ["N", 0.7818, 0.4603, 0.6801], ["N", 0.0305, 0.8533, 0.6099], ["N", 0.6585, 0.8572, 0.5525], ["Si", 0.0127, 0.629, 0.9003], ["Al", 0.8191, 0.7315, 0.649], ["N", 0.1473, 0.0319, 0.6322], ["Al", 0.4283, 0.3339, 0.7156], ["N", 0.9431, 0.4301, 0.6033], ["N", 0.7885, 0.8877, 0.8381], ["Al", 0.8951, 0.2732, 0.9302], ["N", 0.2021, 0.8598, 0.8955], ["N", 0.6161, 0.0216, 0.6713], ["N", 0.4484, 0.0241, 0.7679], ["N", 0.3902, 0.606, 0.7668], ["N", 0.8993, 0.9039, 0.5447], ["Al", 0.7937, 0.1592, 0.5168], ["N", 0.8902, 0.1175, 0.9317], ["N", 0.9951, 0.2056, 0.646], ["N", 0.4738, 0.0295, 0.5771], ["Si", 0.5505, 0.2151, 0.9296]]}, "definitions": "The barrier for holes is the channel's valence edge less the insulator's, and that for electrons is the insulator's conduction edge less the channel's. By our own rule, the glass's valence edge passes over one filled level for every 20 anions, which in oxides usually puts it 0.2 to 0.7 eV under the highest, and with nitrogen can put it further. Its conduction edge passes over up to as many empty levels that are spread over fewer than ten atoms.", "run_times": ["r²SCAN and HSE06 on the channel's crystal in our DFT code (8 atoms): 91 s on 16 vCPUs (AMD EPYC).", "melt, quench and vibrations of the glass with PET-MAD, 6 runs (132 atoms): 2,128 to 2,859 s each on 4 vCPUs (AMD EPYC).", "r²SCAN relaxation of the glass in our DFT code, 6 runs (132 atoms): 145 to 733 s each on 16 vCPUs (AMD EPYC, Intel Xeon).", "levels of the glass in our DFT code, once with HSE06 and twice with dielectric-dependent PBE0, 6 runs (132 atoms): 149 to 618 s each on 16 vCPUs (AMD EPYC, Intel Xeon).", "melt and quench of the insulator on the channel with PET-MAD, 10 runs (294 atoms): 868 to 2,334 s each on 16 vCPUs (AMD EPYC, Intel Xeon).", "r²SCAN relaxation of the stack in our DFT code, 10 runs (294 atoms): 242 to 517 s each on 16 vCPUs (Intel Xeon)."]}